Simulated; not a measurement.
{"formula": "Sb2Te3", "space_group": "R-3m", "property": "relaxed structure and ground state", "method": {"name": "r²SCAN+D4", "program": "dft", "in_general": "The crystal is relaxed with density functional theory in a plane-wave PAW code, using r²SCAN+D4, with spin. That is r²SCAN, a meta-GGA functional, with the D4 correction for dispersion forces. DFT starts from a learned potential's guess (PET-MAD or PET-OMat) where that lies near the starting structure, and from the starting structure too where the guess goes far. A few collinear magnetic orders are tried wherever a moment survives, and the relaxation keeps the starting symmetry unless such an order lowers it. All this is at 0 K, for perfectly ordered crystals, without zero-point energy, spin–orbit coupling or a Hubbard U. D4 adds an attraction between pairs of atoms, whose strength goes by their elements, their numbers of neighbours and their estimated charges, and a term for triples. For many elements the pairs' strength can change abruptly with the number of neighbours, which put steps of up to 40 meV per atom in the energies of their measured crystals as we scaled the cells. Such steps turned up with Be, Na, Mg, K, Ca, Cr, Mn, Fe, Co, Ni, Rb, Sr, Tc, Ru, Pd, In, Sn, Cs, Ba, Eu, Re, Os, Tl and Pb, though seldom with some of them. Smaller ones, of up to about 7 meV per atom, also turned up with some of the other elements, most often Mo and W.", "caveats": ["Spin–orbit coupling, which is left out, may narrow or close this gap. In our tests on 257 tellurides, pooled over methods from PBE and r²SCAN to hybrids and G₀W₀, it took 0.2 eV off the gap in the median, and up to 0.6."]}, "values": {"volume_Å3_per_atom": 33.11, "density_g_per_cm3": 6.28, "formation_energy_eV_per_atom": -0.131, "band_gap_eV": 0.36, "least_direct_gap_eV": 0.36, "magnetic_order": "none"}, "structure": {"cell": {"a": 4.287, "c": 31.203}, "sites": [["Sb", "6c", 0, 0, 0.3968], ["Te", "3a", 0, 0, 0], ["Te", "6c", 0, 0, 0.2157]], "relaxed_in": "r²SCAN+D4", "starting_structure": "a measured one from the Crystallography Open Database", "before_relaxation": {"space_group": "R-3m", "cell": {"a": 4.264, "c": 30.458}, "sites": [["Sb", "6c", 0, 0, 0.3988], ["Te", "3a", 0, 0, 0], ["Te", "6c", 0, 0, 0.2128]]}}, "measured": ["Measured at 302 K: a = 4.264 Å and c = 30.458 Å (Anderson and Krause, Acta Crystallographica B, 1974; COD 9007590). The relaxed volume is 3.5% larger. In the measured cell, the relaxed fractional coordinates put every atom within 0.09 Å of its measured place."], "notes_on_the_results": {"notes": ["Relaxed Sb₂Te₃: space group R-3m, 5 atoms in the primitive cell, 33.11 Å³ per atom, 6.28 g/cm³", "Neighbours: Sb has 6 Te (3 at 3.00 and 3 at 3.17 Å) [SbTe₆ octahedron, angles 85 to 92°]. Te1 has 6 Sb at 3.17 Å. Te2 has 3 Sb at 3.00 Å.", "The strongest bonds, judged by their lengths, form layers, and the shortest contact between those is Te–Te at 3.93 Å.", "DFT ends in this structure both from the starting structure and from a learned potential's guess.", "Formation energy: −0.131 eV per atom, from rhombohedral Sb (space group R-3m) and trigonal Te (space group P3_121).", "Magnetism: no moments survive from a start with parallel spins.", "Band gap (r²SCAN+D4): 0.36 eV, direct, at Γ. Spin–orbit coupling, which is left out, may narrow or close this gap. In our tests on 257 tellurides, pooled over methods from PBE and r²SCAN to hybrids and G₀W₀, it took 0.2 eV off the gap in the median, and up to 0.6."]}, "run_times": {"this_calculation": ["r²SCAN+D4 single point, 2 runs (5 atoms, 64 k-points, spin-polarised): 21 to 22 s each on 4 vCPUs (Intel Xeon).", "r²SCAN+D4 relaxation, 5 runs (5 atoms): from 12 s (64 k-points, 2 steps) to 77 s (338 k-points, 8 steps) on 4 vCPUs (Intel Xeon), summing to 4.4 min.", "r²SCAN+D4 single point with band energies, 3 runs (5 atoms, 147 k-points): from 12 s (bands at 23 k-points) to 19 s (bands at 88 k-points) on 4 vCPUs (Intel Xeon), summing to 47 s.", "Together these used 24 vCPU-minutes."]}}